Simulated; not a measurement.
{"formula": "KLi6TaO6", "space_group": "R-3m", "property": "band gap", "method": {"name": "HSE06, without phonons or spin–orbit coupling, but for the values that name the coupling", "program": "dft"}, "notes": ["The change that spin–orbit coupling makes to the gap is from HSE06 made self-consistent with it.", "Coordinates of k are in the reciprocal axes of the conventional cell."], "values": {"band_gap_eV": 6.19, "gap_type": "indirect", "valence_top_at": "Γ", "conduction_bottom_at": "zone-boundary point k = (0.5, 0.5, 0)", "least_direct_gap_eV": 6.34, "least_direct_gap_at": "Γ", "band_gap_with_spin_orbit_eV": 6.11, "least_direct_gap_with_spin_orbit_eV": 6.29}, "structure": {"cell": {"a": 8.191, "c": 7.188}, "sites": [["K", "3a", 0, 0, 0], ["Li", "18g", 0.3441, 0, 0.5], ["Ta", "3b", 0, 0, 0.5], ["O", "18h", 0.1187, 0.8813, 0.6531]], "relaxed_in": "r²SCAN", "starting_structure": "a calculated one from the Materials Project"}, "ground_state": {"method": "r²SCAN", "program": "dft", "energy_above_hull_meV_per_atom": 0, "band_gap_eV": 5.03, "band_gap_with_spin_orbit_eV": 4.94, "magnetic_order": "none"}, "notes_on_the_results": {"on_the_method": {"known_error": "In our tests on 35 oxides of early transition metals to which it gave over 4 eV, HSE06's gap was always wider than the measured one, mostly an edge of absorption, by 1.0 eV on average."}}, "run_times": {"this_property": ["HSE06 single point with band energies (14 atoms, 54 k-points, bands at 4 k-points): 15 s on 16 vCPUs (AMD EPYC).", "HSE06 single point (14 atoms, 28 k-points): 6 s on 16 vCPUs (AMD EPYC).", "HSE06+SOC single point (14 atoms, 28 k-points): 23 s on 16 vCPUs (AMD EPYC).", "Together these used 12 vCPU-minutes."]}}